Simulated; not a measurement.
{"molecule": "Mo(acac)", "what": "The cross section and rate for the ionisation of (acetylacetonato)molybdenum by electrons, with its polarisability, in the gas", "formula": "C5H7MoO2", "ligands": {"acac": "acetylacetonato"}, "about": "Each species is calculated as one molecule in vacuum, in its lowest form found. Molecules are chosen to fill series, and some have never been made.", "series": ["The ions of M(acac), in the gas", "The ions of MoX, in the gas", "The ions of MoOₙ(acac), in the gas", "The ions of Mo(acac)ₙ, in the gas"], "method": {"structure": "The lowest form found of the neutral, a sextet, from starts that the learned potential OrbMol-v2 proposed. It was relaxed in ωB97X-D3(BJ), in PySCF.", "cross_section": "The binary-encounter-Bethe (BEB) model of Kim and Rudd (Phys. Rev. A 50, 3954), a formula with no fitted constant, on the binding and kinetic energies of Hartree–Fock orbitals from PySCF 2.15.1. Those are in def2-TZVP. The level with the largest share (89%) of the orbital that ωB97X-D3(BJ)'s ion lacks is moved to ωB97M-V's vertical ionisation energy, as is any that lies above that, and the others keep Hartree–Fock's energies, which are often too deep. The rates depend strongly on those levels, so they're rougher than the peak. It's the total over all the ions that a collision gives, but leaves out excitation followed by autoionisation. Orbitals of like energies are listed together. Atoms beyond Ne have that basis uncontracted, and SBKJC core potentials, after Huo and Kim (Chem. Phys. Lett. 319, 576). Ionisation from those cores is left out.", "on_G₀W₀'s_levels": "The same sum, on ωB97X-D3(BJ)'s orbitals in that basis, with their binding energies from PySCF's G₀W₀ (density-fitted, by analytic continuation), and with no level moved. Each estimates a band of the photoelectron spectrum, without spin–orbit coupling, though beyond about 20 eV a real band often breaks up into satellites. Levels that DFT puts deeper than 40 eV only keep DFT's energies, and are marked so. A level's make-up is Löwdin's, in the free atoms' orbitals. Each spin has levels of its own, which only roughly stand for the ion's multiplets.", "dipole_and_polarisability": "ωB97M-V without its VV10 term, in PySCF, with all electrons in x2c-TZVPPall and diffuse functions. The polarisability is the electronic part alone, from the dipole in small static fields."}, "checks_against_measurements": ["On 1 measured peak cross section of a transition metal's compound, BEB on Hartree–Fock's levels is off by 0.30 Å² (2.0%), but that is too few to judge. BEB on G₀W₀'s levels is off by 9.7%.", "The rates, and the cross sections away from the peak, aren't checked.", "On 23 measured first photoelectron bands of transition metals' compounds (mostly closed shells), G₀W₀ is off by a mean of 0.25 eV (2.6%) and at most 0.7 eV, which passes the limit of 5% that was set beforehand. Their deeper levels aren't checked.", "On 16 measured polarisabilities (of hydrides, halides, three metallocenes and OsO4), ωB97M-V is off by a mean of 0.31 Å³ (3.6%), which passes the limit of 6% that was set beforehand, as do its trends. It had no case like this one, so this counts as unchecked."], "doubts": ["Some of these results are doubtful; see the notes after them."], "vertical_ionisation_energy_eV": {"ωB97M-V": 5.7, "PBE0-D3(BJ)": 5.75, "r²SCAN-D4": 5.81, "B2GP-PLYP-D3(BJ)": 5.68, "CCSD(T)": 5.83}, "Hartree–Fock_orbitals_[binding_eV,kinetic_eV,electrons]": [[5.9, 14.1, 1, "moved to the ionisation energy"], [9.2, 44.2, 1], [9.6, 36.8, 1], [10.0, 52.5, 1], [10.5, 55.6, 1], [10.8, 48.0, 1], [10.8, 59.9, 1], [12.2, 57.7, 2], [13.2, 56.3, 1], [13.7, 52.5, 1], [14.3, 46.2, 2], [14.7, 38.8, 2], [15.1, 33.0, 2], [15.6, 30.7, 2], [15.7, 41.1, 2], [16.5, 31.5, 2], [16.7, 46.9, 2], [17.0, 32.7, 2], [18.4, 37.0, 2], [19.0, 49.8, 2], [20.4, 53.5, 2], [22.3, 47.3, 2], [26.3, 37.6, 2], [27.9, 40.2, 2], [29.2, 44.9, 2], [37.7, 70.4, 4], [45.6, 51.1, 2], [46.8, 50.4, 1], [53.2, 49.7, 3], [78.1, 33.1, 1], [83.7, 32.4, 1], [307.0, 435.9, 10], [559.5, 794.4, 4]], "BEB_cross_section_Å²": {"8 eV": 0.946, "10 eV": 1.67, "12 eV": 2.67, "15 eV": 4.28, "20 eV": 7.75, "30 eV": 13.1, "50 eV": 17.7, "70 eV": 18.8, "100 eV": 18.5, "200 eV": 15.0, "500 eV": 8.97, "1000 eV": 5.49}, "its_peak": {"eV": 77, "Å²": 18.9}, "BEB_rate_coefficient_for_Maxwellian_electrons_m³_per_s": {"kT = 2 eV": {"value": 2.2e-15, "with_the_methods'_highest_and_lowest_ionisation_energies": [2e-15, 2.3e-15]}, "kT = 3 eV": {"value": 9e-15, "with_the_methods'_highest_and_lowest_ionisation_energies": [8.5e-15, 9.1e-15]}, "kT = 5 eV": {"value": 3.6e-14, "with_the_methods'_highest_and_lowest_ionisation_energies": [3.5e-14, 3.7e-14]}, "kT = 10 eV": {"value": 1.5e-13, "with_the_methods'_highest_and_lowest_ionisation_energies": [1.4e-13, 1.5e-13]}}, "on_G₀W₀'s_levels": {"G₀W₀_levels_[binding_eV,kinetic_eV,electrons,make-up]": [[5.8, 28.7, 1, "51% Mo 5s, 25% Mo 4d"], [7.8, 53.6, 2, "75% Mo 4d"], [8.1, 53.0, 2, "90% Mo 4d"], [9.0, 41.1, 1, "62% C 2p, 31% O 2p"], [9.3, 40.9, 1, "53% C 2p, 25% Mo 4d"], [10.2, 60.9, 1, "63% O 2p, 28% C 2p"], [10.5, 59.3, 1, "55% O 2p, 30% C 2p"], [11.2, 58.5, 1, "68% O 2p"], [11.6, 56.0, 1, "58% O 2p"], [12.7, 47.7, 2, "54% O 2p, 29% C 2p"], [13.3, 39.0, 2, "42% C 2p, 32% O 2p"], [13.8, 35.1, 2, "56% C 2p, 31% H 1s"], [14.1, 44.0, 2, "47% C 2p, 22% O 2p"], [14.5, 30.3, 2, "55% C 2p, 35% H 1s"], [14.7, 46.1, 2, "51% C 2p, 35% O 2p"], [15.2, 31.4, 3, "58% C 2p"], [15.4, 32.2, 1, "59% C 2p, 23% O 2p"], [16.3, 35.7, 2, "56% C 2p"], [16.6, 50.0, 2, "41% O 2p, 38% C 2p"], [17.8, 54.1, 2, "42% O 2p"], [19.5, 47.5, 2, "38% C 2p, 27% C 2s"], [22.7, 38.6, 2, "44% C 2s, 30% C 2p"], [24.1, 41.2, 2, "48% C 2s, 22% C 2p"], [24.8, 45.9, 2, "54% C 2s, 22% C 2p"], [31.5, 70.9, 4, "57% O 2s"], [42.0, 50.7, 2, "100% Mo 4p", "DFT's"], [42.8, 50.0, 1, "98% Mo 4p", "DFT's"], [45.7, 49.9, 3, "99% Mo 4p", "DFT's"], [69.7, 33.2, 1, "99% Mo 4s", "DFT's"], [72.5, 33.0, 1, "99% Mo 4s", "DFT's"], [280.6, 435.5, 10, "99% C 1s", "DFT's"], [523.1, 793.8, 4, "100% O 1s", "DFT's"]], "BEB_cross_section_Å²": {"8 eV": 0.621, "10 eV": 1.83, "12 eV": 3.25, "15 eV": 5.59, "20 eV": 10.2, "30 eV": 16.6, "50 eV": 21.8, "70 eV": 22.9, "100 eV": 22.3, "200 eV": 17.8, "500 eV": 10.6, "1000 eV": 6.42}, "its_peak": {"eV": 74, "Å²": 22.9}, "BEB_rate_coefficient_for_Maxwellian_electrons_m³_per_s": {"kT = 2 eV": 2.2e-15, "kT = 3 eV": 1e-14, "kT = 5 eV": 4.5e-14, "kT = 10 eV": 1.8e-13}, "agreement": "Its first level, at 5.77 eV, is 1% above ωB97M-V's vertical ionisation energy. Its peak is 21% above that on Hartree–Fock's levels, and its rate at kT = 3 eV is 14% above theirs."}, "in_ωB97M-V": {"dipole_moment_D": 3.16, "mean_polarisability_Å³": 24.1}, "atoms_in_ωB97X-D3(BJ)_Å": "Mo 0.000 0.000 0.000; C -3.631 -1.075 2.469; C -2.803 -0.585 1.304; O -1.549 -0.623 1.455; C -3.461 -0.122 0.136; C -2.827 0.356 -1.011; C -3.646 0.818 -2.189; O -1.555 0.455 -1.191; H -3.354 -2.118 2.689; H -4.711 -1.014 2.280; H -3.380 -0.477 3.359; H -4.551 -0.141 0.131; H -3.362 0.230 -3.075; H -4.725 0.721 -2.013; H -3.401 1.870 -2.405", "notes_on_the_results": {"doubts": ["The methods disagree on the spin of Mo(acac): the quartet is lower in PBE0-D3(BJ) and r²SCAN-D4, by up to 0.12 eV. The relaxed Mo(acac) is taken as the sextet in every method."]}, "run_times": ["ωB97X-D3(BJ) relaxations of a neutral species, with its vibrations, and its single points in four functionals and with spin–orbit coupling, and its ions at that structure, its Hartree–Fock orbitals and its dipole in small fields, in PySCF (15 atoms): 1,615 s on 8 vCPUs (AMD EPYC).", "ωB97X-D3(BJ) single points of a neutral and its cation, with the neutral's Hartree–Fock orbitals and G0W0 levels, in PySCF (15 atoms): 197 s on 8 vCPUs (Intel Xeon)."]}